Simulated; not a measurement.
{"formula": "Si(PO4)(OH)", "space_group": "C2/c", "property": "electronic permittivity and Born charges", "method": {"name": "HSE06 perturbation theory, with the ions held, on the structure from r²SCAN", "program": "dft", "known_error": "In our tests of HSE06 on 19 crystals without moments, the electronic permittivity was typically 2% from the measured one, and at worst 35% too low, but no tested crystal was molecular or hydrogen-bonded."}, "notes": ["The indices and the reflectance, at normal incidence, hold well below the gap and above the vibrations, and the polarisability is by Clausius and Mossotti's relation. A single permittivity is a mean over directions, and the single index and the reflectance follow from the mean electronic permittivity. The principal indices are listed lowest first, and the birefringence is their spread.", "Tensors have x along a and y in the plane of a and b, and a Born tensor is that of the atom at its site's listed position, with a row for each direction of the field. An element's sites are numbered in the structure's order.", "The structure's stability wasn't tested in HSE06.", "The remaining notes are on the crystal's structure and ground state.", "The gap in r²SCAN is typically 20 to 30% too narrow, by our tests."], "structure": {"cell": {"a": 6.854, "b": 6.91, "c": 6.86, "beta": 119.65}, "sites": [["H", "4e", 0, 0.5248, 0.25], ["Si", "4c", 0.25, 0.25, 0], ["P", "4e", 0, 0.12, 0.25], ["O", "4e", 0, 0.6655, 0.25], ["O", "8f", 0.1022, 0.2566, 0.1504], ["O", "8f", 0.1793, 0.0089, 0.9317]], "relaxed_in": "r²SCAN", "starting_structure": "a calculated one from the Materials Project"}, "values": {"electronic_permittivity": 2.74, "refractive_index": 1.66, "principal_refractive_indices": [1.64, 1.656, 1.672], "birefringence": 0.032, "reflectance_below_the_gap": 0.061, "electronic_polarisability_Å3_per_formula_unit": 6.19, "electronic_permittivity_tensor": [[2.72, 0, -0.03], [0, 2.8, 0], [-0.03, 0, 2.71]], "born_charges_e": [{"site": "H", "mean": 0.61, "tensor": [[0.5, 0, 0.02], [0, 0.83, 0], [0.03, 0, 0.5]]}, {"site": "Si", "mean": 4.18, "tensor": [[4.32, 0.3, -0.11], [0.59, 4.02, -0.24], [-0.1, 0.44, 4.19]]}, {"site": "P", "mean": 3.75, "tensor": [[3.66, 0, -0.17], [0, 3.96, 0], [-0.19, 0, 3.64]]}, {"site": "O1", "mean": -1.54, "tensor": [[-1.39, 0, -0.5], [0, -1.36, 0], [-0.48, 0, -1.87]]}, {"site": "O2", "mean": -1.76, "tensor": [[-2.24, -0.5, 0.68], [-0.47, -1.55, 0.24], [0.68, 0.21, -1.47]]}, {"site": "O3", "mean": -1.74, "tensor": [[-1.31, -0.4, -0.3], [-0.42, -2.16, -0.64], [-0.32, -0.75, -1.75]]}]}, "ground_state": {"method": "r²SCAN", "program": "dft", "energy_above_hull_meV_per_atom": 16, "magnetic_order": "none"}, "notes_on_the_results": {"notes": ["The remaining notes are on the crystal's structure and ground state.", "The crystal's relaxation began in space group P2_1/c with 32 atoms in the primitive cell, and ended within 0.03 Å of the higher symmetry of space group C2/c."]}, "run_times": {"this_property": ["HSE06 single point (16 atoms, 3×3×3 k-mesh): 8 s on 16 vCPUs (AMD EPYC).", "HSE06 DFPT permittivity and Born charges with their ground state (16 atoms, 3×3×3 k-mesh, further k-points of its own for the field's response): 30 s on 16 vCPUs (AMD EPYC).", "Together these used 10 vCPU-minutes."]}}